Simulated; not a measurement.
{"formula": "YAu6Ga", "space_group": "C2/m", "property": "electric field gradients and quadrupole couplings", "method": {"name": "r²SCAN", "program": "dft", "known_error": "These runs use's own PAW data, which differ from the ground state's."}, "notes": ["The gradients are for atoms at rest. Vzz is the tensor's principal value of largest size. A coupling is the size of eQVzz/h, for the isotope's tabulated quadrupole moment Q (Stone, IAEA, INDC(NDS)-0833, 2021). A site's number counts its element's sites in the structure's order.", "Spin–orbit coupling is left out, which can move the gradients at and beside Au. In our tests it moved some heavy elements' by next to nothing, and Bi's in Bi₂Se₃ by over half."], "caution": "Some of these results are doubtful; see the notes after them.", "structure": {"cell": {"a": 9.372, "b": 4.36, "c": 7.831, "beta": 112.47}, "sites": [["Y", "2a", 0, 0, 0], ["Au", "4i", 0.2207, 0, 0.3784], ["Au", "4i", 0.2602, 0, 0.8654], ["Au", "4i", 0.4798, 0, 0.2692], ["Ga", "2c", 0, 0, 0.5]], "relaxed_in": "r²SCAN", "starting_structure": "a calculated one from the Alexandria database"}, "values": {"sites": {"Y": {"Vzz_1e21_V_per_m2": 2.57, "asymmetry": 0.18}, "Au1": {"Vzz_1e21_V_per_m2": 12.2, "asymmetry": 0.22, "Vzz_axis": "towards a neighbouring Y", "isotope": "197Au", "quadrupole_coupling_size_MHz": 162, "highest_NQR_line_MHz": 81.5}, "Au2": {"Vzz_1e21_V_per_m2": 4.19, "asymmetry": 0.13, "Vzz_axis": "along a", "isotope": "197Au", "quadrupole_coupling_size_MHz": 55.5, "highest_NQR_line_MHz": 27.8}, "Au3": {"Vzz_1e21_V_per_m2": -7.27, "asymmetry": 0.62, "Vzz_axis": "at 89° to its shortest bond (to Ga)", "isotope": "197Au", "quadrupole_coupling_size_MHz": 96.2, "highest_NQR_line_MHz": 51.1}, "Ga": {"Vzz_1e21_V_per_m2": -7.79, "asymmetry": 0.59, "isotope": "69Ga", "quadrupole_coupling_size_MHz": 32.2, "highest_NQR_line_MHz": 17.0}}}, "ground_state": {"method": "r²SCAN", "program": "dft", "energy_above_hull_meV_per_atom": 54, "magnetic_order": "none"}, "notes_on_the_results": {"notes": ["By Löwdin's projections in the DFT code, Au1's d orbitals hold 9.68 electrons, and dxy + dx²−y² − (dxz + dyz)/2 − dz² is +0.01, with z along the axis of Vzz; Au2's d orbitals hold 9.68 electrons, and dxy + dx²−y² − (dxz + dyz)/2 − dz² is +0.02, with z along the axis of Vzz; Au3's d orbitals hold 9.69 electrons, and dxy + dx²−y² − (dxz + dyz)/2 − dz² is −0.03, with z along the axis of Vzz. These counts move charge from anions to cations, so they compare only between sites with like neighbours, and to about 0.03 electron. A positive imbalance makes Vzz more positive, but uneven p orbitals, which aren't counted, often outweigh it.", "The gradient at Au1, Au2 and Au3 is less sure than the known error says. Those of linear gold(I) were 11 to 38% too small, and those of square-planar gold(III) up to 1.9 mm/s off, most of all where the measured one is near zero.", "At Y and Ga, a coarser mesh of k-points may change the gradient by up to a quarter, or by 0.04 × 10²¹ V/m² where it is small."]}, "run_times": {"this_property": ["r²SCAN single point with electric field gradients (8 atoms, 2,800 k-points): 38 s on 16 vCPUs (Intel Xeon).", "r²SCAN single point with electric field gradients on a coarser k-mesh as a check (8 atoms, 1,536 k-points): 70 s on 4 vCPUs (Intel Xeon).", "r²SCAN single point (8 atoms, 675 k-points): 17 s on 16 vCPUs (AMD EPYC).", "Together these used 19 vCPU-minutes."]}}